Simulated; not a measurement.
{"formula": "CuMg30MnO32", "space_group": "P4/mmm", "property": "Bader charges", "method": {"name": "r²SCAN+U (U = 1.7 eV on Mn), with Bader's analysis of the density", "program": "our DFT code", "known_error": "In our tests on over 100 crystals, our DFT code's and VASP's mean charges of an element differed by 0.01 e in the median, and by about 0.3 e at most, in perchlorates, where our DFT code's match a calculation with all the electrons."}, "notes": ["Sites are numbered by element in the order of the structure's list, and are given only where an element's atoms differ by 0.05 e or more.", "A Bader charge is not an oxidation state: in a salt it's usually smaller, and in an alloy it also counts how the atoms share the space.", "Our own script averages the atoms' charges, and gives any maximum of the density on a bond between two like atoms of a non-metal or metalloid to those atoms.", "The remaining notes are on the crystal's structure and ground state.", "r²SCAN binds monovalent Cu in oxides too weakly against divalent Cu and the metal, by about 0.1 eV for each Cu atom in our test against measurement. So it makes Cu₂O unstable against CuO and Cu, though the real one is stable.", "r²SCAN+U can choose the wrong magnetic order, or give one to a crystal that really has none."], "caution": "The crystal's structure or ground state is in some doubt; see the notes after the results.", "structure": {"cell": {"a": 8.444, "c": 8.39}, "sites": [["Cu", "1a", 0, 0, 0], ["Mg", "1c", 0.5, 0.5, 0], ["Mg", "1d", 0.5, 0.5, 0.5], ["Mg", "2e", 0, 0.5, 0.5], ["Mg", "2f", 0, 0.5, 0], ["Mg", "4j", 0.2493, 0.2493, 0], ["Mg", "4k", 0.2509, 0.2509, 0.5], ["Mg", "8s", 0.2516, 0, 0.2473], ["Mg", "8t", 0.2501, 0.5, 0.2495], ["Mn", "1b", 0, 0, 0.5], ["O", "2g", 0, 0, 0.2436], ["O", "2h", 0.5, 0.5, 0.2503], ["O", "4i", 0, 0.5, 0.2507], ["O", "4l", 0.2578, 0, 0], ["O", "4m", 0.2539, 0, 0.5], ["O", "4n", 0.2509, 0.5, 0], ["O", "4o", 0.2505, 0.5, 0.5], ["O", "8r", 0.2494, 0.2494, 0.2502]], "relaxed_in": "r²SCAN+U (U = 1.7 eV on Mn)", "starting_structure": "a calculated one from the Materials Project"}, "values": {"mean_charges_e": {"Cu": 1.07, "Mg": 1.74, "Mn": 1.52, "O": -1.72}, "charges_of_unlike_sites_e": {"O1": -1.57, "O2": -1.74, "O3": -1.74, "O4": -1.67, "O5": -1.69, "O6": -1.74, "O7": -1.74, "O8": -1.74}, "mean_basin_volumes_Å3": {"Cu": 9.0, "Mg": 4.5, "Mn": 8.8, "O": 14.0}}, "ground_state": {"method": "r²SCAN+U", "program": "our DFT code", "energy_above_hull_meV_per_atom": 17, "magnetic_order": "ferrimagnetic", "kind_of_order_is_decided_in_this_method": false}, "notes_on_the_results": {"notes": ["The remaining notes are on the crystal's structure and ground state.", "The magnetic order is undecided, since the lowest states are too close to rank with confidence.", "The crystal has moments on Cu, which has no U, and in our tests on such compounds the gap in r²SCAN+U was typically a third of HSE06's."]}, "run_times": {"this_property": ["Our DFT code, r²SCAN+U single point with Bader charges (64 atoms, 96 k-points, spin-polarised): 80 s on 16 vCPUs (AMD EPYC)."]}}